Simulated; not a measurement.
{"formula": "FrK5Cl6", "space_group": "C2/m", "property": "refractive index and optical absorption", "method": {"name": "r²SCAN+rVV10 by independent particles, moved to HSE06's gap, without excitons, local fields, phonons or spin–orbit coupling", "program": "dft", "known_error": "In our tests on 54 crystals with direct gaps over 1.2 eV, it missed the refractive index measured below the gap by 3% on average, while Abbe numbers were about a quarter too high, and absorption near the edge was often only half the measured."}, "notes": ["The onsets rest on HSE06's gap, which is too narrow in such halides, and leave out excitons, which lower a real edge and so take back part of that error. In our tests on five, that gap lay from 1.5 eV under the measured edge of absorption to 0.3 above it.", "The remaining notes are on the crystal's structure and ground state.", "Nearly all the compounds of Fr from which the hull is built are copies of like elements' compounds, so a missing competing phase is likelier than usual.", "The gap of a halide in r²SCAN+rVV10 is typically 25 to 35% too narrow, by our tests."], "caution": "Some of these results are doubtful; see the notes after them.", "structure": {"cell": {"a": 7.847, "b": 13.566, "c": 7.822, "beta": 109.67}, "sites": [["Fr", "2a", 0, 0, 0], ["K", "2d", 0, 0.5, 0.5], ["K", "4g", 0, 0.3324, 0], ["K", "4h", 0, 0.1619, 0.5], ["Cl", "4i", 0.2678, 0, 0.7379], ["Cl", "8j", 0.234, 0.3218, 0.7386]], "relaxed_in": "r²SCAN+rVV10", "starting_structure": "a guess, made by putting other elements into another crystal's structure, with its cell estimated from like compounds, by learned potentials and a fit to DFT's volumes"}, "values": {"refractive_index_at_long_wavelengths": 1.56, "electronic_permittivity": 2.44, "refractive_index_at_589_nm": 1.58, "birefringence_at_long_wavelengths": 0.001, "birefringence_at_589_nm": 0.001, "abbe_number": 50, "onset_of_direct_absorption_at_1_per_μm_eV": 6.31, "onset_above_band_gap_eV": 0.07, "onset_of_direct_absorption_at_10_per_μm_eV": 7.07, "direct_absorption_at_589_nm_per_μm": 0, "efficiency_of_an_ideal_solar_cell_0.5_μm_thick_by_direct_absorption_percent": 0.0}, "ground_state": {"method": "r²SCAN+rVV10", "program": "dft", "energy_above_hull_meV_per_atom": 29, "magnetic_order": "none"}, "notes_on_the_results": {"notes": ["Every transition is moved up by 0.79 eV, which makes the least direct gap 6.25 eV, as in HSE06. That is also its band gap, to within 0.02 eV.", "The transition across r²SCAN+rVV10's least direct gap, at Γ, is allowed: its Kane energy 2|p|²/m is 1.57 eV, as a mean over polarisations. Another strong transition lies only 0.07 eV higher, and isn't counted.", "The polarisations' onsets lie close together: their spread, from where one reaches 1 per μm to where all do, is 0.07 eV.", "Up to 13 eV, the mean ε₂, smoothed by 0.1 eV, has peaks of 3.3 at 9.3 eV and 3.7 at 11.7 eV.", "Spin–orbit coupling, which is left out, narrows the least direct gap by 0.13 eV, and may move the onsets by as much."]}, "run_times": {"this_property": ["HSE06 single point with band energies (12 atoms, 18 k-points, bands at 4 k-points): 10 s on 16 vCPUs (AMD EPYC).", "r²SCAN+rVV10 single point with independent-particle optics, 2 runs (12 atoms, 36 k-points): 43 s (1 k-point for the optics, 37 empty bands) and 11 min (68 empty bands, k·p interpolation between the k-points) on 4 vCPUs (Intel Xeon).", "Together these used 49 vCPU-minutes."]}}